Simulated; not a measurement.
{"formula": "Tm2ZnS4", "space_group": "Pnma", "property": "relaxed structure and ground state", "method": {"name": "SCAN", "program": "VASP 6.6.1", "in_general": "The crystal is relaxed with density functional theory in VASP, a plane-wave PAW code, using SCAN, a meta-GGA functional, with spin. DFT starts from a learned potential's guess (PET-MAD or PET-OMat) where that lies near the starting structure, and from the starting structure too where the guess goes far. A few collinear magnetic orders are tried wherever a moment survives, and the relaxation keeps the starting symmetry unless such an order lowers it. All this is at 0 K, for perfectly ordered crystals, without zero-point energy, spin–orbit coupling, a Hubbard U or long-range dispersion forces. VASP gives the energies, forces and stresses, and our own optimiser moves the atoms and the cell, with the stress corrected for the finite cutoff.", "caveats": ["Tm's empty 4f level may really lie below the conduction band, and narrow the gap.", "Holding 4f in the core can leave false steps in formation energy against La and Lu, which keep it in the valence. We haven't measured them in SCAN. A frozen 4f shell overstates the lanthanides' contraction. In our r²SCAN tests against measured cells, insulators' volumes were typically 2% too large with Pr or Nd and 1 to 2% too small with Dy to Tm, against 0.5% too large with Y, La or Lu.", "Our PAW files hold the 4f electrons of Tm in the core, as those of a trivalent ion, so its 4f moments and levels are left out unless a method treats that shell by name."]}, "notes": ["Tm is calculated as trivalent, with its 4f electrons held in the core, so their moment and levels are left out.", "Holding 4f in the core can leave false steps in formation energy against La and Lu, which keep it in the valence. We haven't measured them in SCAN. A frozen 4f shell overstates the lanthanides' contraction. In our r²SCAN tests against measured cells, insulators' volumes were typically 2% too large with Pr or Nd and 1 to 2% too small with Dy to Tm, against 0.5% too large with Y, La or Lu. Tm's empty 4f level may really lie below the conduction band, and narrow the gap."], "values": {"volume_Å3_per_atom": 22.79, "density_g_per_cm3": 5.53, "formation_energy_eV_per_atom": -1.946, "band_gap_eV": 2.72, "least_direct_gap_eV": 2.72, "magnetic_order_without_4f_moments": "none"}, "structure": {"cell": {"a": 13.267, "b": 7.715, "c": 6.236}, "sites": [["Tm", "4a", 0, 0, 0], ["Tm", "4c", 0.2347, 0.25, 0.4974], ["Zn", "4c", 0.4084, 0.25, 0.9123], ["S", "4c", 0.0708, 0.25, 0.7441], ["S", "4c", 0.4098, 0.25, 0.2765], ["S", "8d", 0.168, 0.5116, 0.2439]], "relaxed_in": "SCAN", "starting_structure": "a measured one from the Crystallography Open Database", "before_relaxation": {"space_group": "Pnma", "cell": {"a": 13.308, "b": 7.769, "c": 6.285}, "sites": [["Tm", "4a", 0, 0, 0], ["Tm", "4c", 0.2335, 0.25, 0.4944], ["Zn", "4c", 0.4074, 0.25, 0.9141], ["S", "4c", 0.0703, 0.25, 0.745], ["S", "4c", 0.41, 0.25, 0.279], ["S", "8d", 0.1682, 0.5129, 0.2421]]}}, "measured": ["Measured at an unlisted temperature: a = 13.308 Å, b = 7.769 Å and c = 6.285 Å (Lemoine et al., Acta Crystallographica C, 1990; COD 9007748). The relaxed volume is 1.8% smaller. In the measured cell, the relaxed fractional coordinates put every atom within 0.03 Å of its measured place."], "notes_on_the_results": {"notes": ["Relaxed Tm₂ZnS₄: space group Pnma, 28 atoms in the primitive cell, 22.79 Å³ per atom, 5.53 g/cm³", "Neighbours: Tm1 has 6 S (2 at 2.66, 2 at 2.67 and 2 at 2.70 Å) [TmS₆ octahedron, angles 84 to 96°]. Tm2 has 6 S at 2.66 to 2.72 Å [TmS₆ octahedron, angles 83 to 96°]. Zn has 4 S (1 at 2.27, 2 at 2.35 and 1 at 2.36 Å) [ZnS₄ tetrahedron, angles 102 to 117°]. S1 has 1 Zn at 2.36 Å and 3 Tm (1 at 2.66 and 2 at 2.67 Å). S2 has 1 Zn at 2.27 Å and 3 Tm (2 at 2.66 and 1 at 2.70 Å). S3 has 1 Zn at 2.35 Å and 3 Tm (1 at 2.70, 1 at 2.71 and 1 at 2.72 Å). The shortest Tm–Zn distance is 3.44 Å and Tm–Tm 3.86 Å.", "Formation energy: −1.946 eV per atom, from hcp Tm (space group P6_3/mmc, with weak ferromagnetic 5d moments in SCAN), hcp Zn (space group P6_3/mmc) and orthorhombic S₈ (space group Fddd).", "Magnetism: no moments survive from a start with parallel spins. Tm's 4f moment is left out, since its 4f electrons are held in the core.", "Band gap (SCAN): 2.72 eV, direct, at Γ."]}, "run_times": {"this_calculation": ["The learned potential PET-OMat, first guess at the structure, which DFT may not use (28 atoms): 7 s on 4 vCPUs (Intel Xeon).", "VASP, SCAN single point, 2 runs (28 atoms): 5.8 min (8 k-points, spin-polarised, light settings) and 7.8 min (36 k-points) on 16 vCPUs (AMD EPYC).", "The learned potential PET-OMat, finite-difference Hessian to precondition DFT's relaxation (28 atoms): 9 s on 4 vCPUs (Intel Xeon).", "VASP, SCAN relaxation (28 atoms, 8 k-points, 3 steps): 9.5 min on 16 vCPUs (AMD EPYC).", "VASP, SCAN single point with band energies (28 atoms, 18 k-points, bands at 40 k-points): 21 min on 16 vCPUs (AMD EPYC).", "Together these used 12 vCPU-hours."]}}